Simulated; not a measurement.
{"material": "amorphous Al₀.₆Mg₀.₄O₁.₁₁N₀.₁₂ on GaN", "family": "amorphous insulators on GaN and silicon carbide", "design": {"channel": "GaN", "host": "Al", "guest": "Mg", "share": 0.4, "nitrogen": 0.1}, "what": "one cell of amorphous Al₀.₆Mg₀.₄O₁.₁₁N₀.₁₂", "formula": "Al35Mg23N7O65", "method": "Quenched from the melt with the learned potential PET-MAD, which also gave the vibrations, and relaxed with its cell in r²SCAN (our DFT code). The gap with vibrations is from one snapshot, so its difference from the gap at rest is noisy. A gap is at Γ. It passes over one filled level for every 20 anions, and up to as many empty ones that are spread over fewer than ten atoms. The optical permittivity is from r²SCAN in VASP.", "check_against_measurements": {"summary": "Barriers for holes were compared with 18 photoemission values from three groups, mostly of simple oxides on GaN. A change of insulator within one group's values was 0.63 eV off, against 1.03 eV for predicting no change, but among the metal oxides alone it was hardly better than predicting no change. Barriers for electrons failed the same check (1.6 eV off, no better than no change), and oxynitrides, the interface's own dipole and the other properties are unchecked.", "properties": {"barrier for holes": {"bar": "missed, with an error in a change of 0.63 eV, where 0.5 was allowed and predicting no change gives 1.03", "least_change_taken_as_resolved": "0.65 eV"}}, "failed": {"barrier for electrons": "an error in a change of 1.63 eV, against a bar of 0.50 and 1.60 for predicting no change"}}, "known_limit": "Against 12 measured cases on GaN and SiC, ten of this method's conduction edges were within about 0.8 eV, as often high as low. MgO's was about 3 eV too low, and that of an oxide of Al and Ti 1.5 eV too high. So a change in the barrier for electrons between insulators was no better than predicting none.", "caveats": ["By our own rule, a cell is partly crystallised if its cations' strongest Bragg peak is over half a perfect crystal's. Glassy ones have 0.15 to 0.4 of it, and some lie between.", "The hybrid's gaps of these glasses can miss those of real films by about 2 eV either way. Silica's is 9.9 eV against a measured 8.9 (Afanas'ev and Stesmans, 2000), and MgO's barriers on GaN are 2.3 eV for holes and 0.1 for electrons, against a measured 1.2 and 2.8 (Supardan and colleagues, 2019)."], "quench_ps": 13.8, "partly_crystallised": false, "density_g_cm3": 2.907, "optical_permittivity_zz": 2.865, "gap_ev": {"r2scan": 3.4, "hse06": 4.376, "dielectric_dependent_pbe0": 6.012, "dielectric_dependent_pbe0_with_vibrations": 5.64}, "cations": {"Al": {"anions_around": 4.229, "median_bond_angstrom": 1.805}, "Mg": {"anions_around": 4.783, "median_bond_angstrom": 2.042}}, "largest_force_left_ev_angstrom": 0.047, "structure_from_learned_potential": {"lattice_angstrom": [[11.595, 0.0, 0.0], [0.0, 11.595, 0.0], [0.0, 0.0, 11.595]], "sites_fractional": [["Al", 0.294, 0.5786, 0.4585], ["Al", 0.7541, 0.3975, 0.3398], ["Al", 0.0783, 0.5932, 0.6594], ["O", 0.6946, 0.1048, 0.5962], ["O", 0.5239, 0.8563, 0.4417], ["Al", 0.0262, 0.5587, 0.1291], ["Al", 0.0951, 0.4561, 0.3372], ["Al", 0.227, 0.9558, 0.2353], ["N", 0.3815, 0.0005, 0.2447], ["O", 0.9559, 0.5461, 0.5752], ["O", 0.9103, 0.6526, 0.1456], ["Al", 0.3899, 0.1611, 0.1678], ["Mg", 0.8477, 0.9831, 0.8746], ["O", 0.4676, 0.1623, 0.6693], ["O", 0.8994, 0.1568, 0.8459], ["O", 0.0159, 0.7098, 0.7345], ["O", 0.7982, 0.6738, 0.3751], ["Mg", 0.5817, 0.482, 0.461], ["Mg", 0.5848, 0.2306, 0.9532], ["O", 0.4591, 0.7359, 0.6585], ["Al", 0.4484, 0.7393, 0.5074], ["O", 0.5492, 0.0724, 0.419], ["O", 0.1227, 0.4891, 0.7611], ["O", 0.0117, 0.5492, 0.9633], ["O", 0.1566, 0.8817, 0.3502], ["Al", 0.8393, 0.2684, 0.7646], ["Mg", 0.1123, 0.8141, 0.8233], ["O", 0.7848, 0.6878, 0.688], ["O", 0.5726, 0.9455, 0.6536], ["Mg", 0.4094, 0.8738, 0.1186], ["O", 0.2051, 0.8638, 0.689], ["O", 0.5587, 0.9118, 0.0476], ["O", 0.0201, 0.0665, 0.5297], ["Al", 0.5696, 0.22, 0.3781], ["Mg", 0.1803, 0.3415, 0.0711], ["O", 0.5641, 0.3166, 0.5081], ["Mg", 0.4498, 0.5652, 0.6936], ["O", 0.1673, 0.1745, 0.3645], ["O", 0.2419, 0.8819, 0.0977], ["Al", 0.8919, 0.4738, 0.8903], ["Al", 0.3367, 0.1134, 0.5886], ["O", 0.8721, 0.2352, 0.6193], ["Mg", 0.7919, 0.5242, 0.6367], ["Al", 0.7952, 0.3456, 0.1038], ["O", 0.1042, 0.2766, 0.6019], ["O", 0.4523, 0.5805, 0.4933], ["O", 0.3848, 0.4132, 0.6707], ["Al", 0.4964, 0.6261, 0.1033], ["Al", 0.9001, 0.7843, 0.6644], ["Al", 0.6508, 0.794, 0.0045], ["O", 0.2621, 0.2405, 0.1725], ["Al", 0.4477, 0.2993, 0.6023], ["Mg", 0.22, 0.3946, 0.6434], ["Al", 0.6362, 0.4287, 0.8278], ["N", 0.6351, 0.6825, 0.1149], ["Al", 0.814, 0.1497, 0.2672], ["O", 0.0736, 0.2233, 0.0368], ["O", 0.768, 0.9288, 0.4766], ["Al", 0.9252, 0.6265, 0.4502], ["O", 0.2533, 0.445, 0.9634], ["O", 0.7398, 0.0253, 0.2197], ["N", 0.5992, 0.7641, 0.8566], ["O", 0.3354, 0.9898, 0.5042], ["Mg", 0.095, 0.1834, 0.2073], ["O", 0.4571, 0.4798, 0.0998], ["Al", 0.5944, 0.0887, 0.7089], ["O", 0.849, 0.2064, 0.1272], ["Al", 0.629, 0.9734, 0.5119], ["Al", 0.0505, 0.2075, 0.4521], ["O", 0.2451, 0.0979, 0.705], ["Al", 0.1595, 0.5425, 0.8947], ["Al", 0.5432, 0.3802, 0.188], ["O", 0.3072, 0.7327, 0.451], ["O", 0.5132, 0.371, 0.8934], ["O", 0.757, 0.4477, 0.4875], ["Mg", 0.9157, 0.7294, 0.0014], ["O", 0.3373, 0.2452, 0.5137], ["O", 0.6472, 0.332, 0.0852], ["O", 0.1527, 0.9784, 0.8854], ["O", 0.6172, 0.0738, 0.8573], ["Al", 0.8363, 0.8217, 0.4002], ["O", 0.1988, 0.563, 0.5743], ["O", 0.6229, 0.5273, 0.7088], ["O", 0.142, 0.657, 0.1528], ["O", 0.885, 0.9243, 0.7189], ["O", 0.4281, 0.5774, 0.8621], ["Mg", 0.2183, 0.8645, 0.5184], ["Al", 0.5158, 0.8452, 0.7489], ["O", 0.9378, 0.7712, 0.5127], ["N", 0.7254, 0.2442, 0.3552], ["Mg", 0.8583, 0.0421, 0.588], ["Mg", 0.8552, 0.9358, 0.1384], ["Mg", 0.2979, 0.2859, 0.3484], ["O", 0.8895, 0.4171, 0.7485], ["O", 0.0095, 0.3584, 0.4171], ["O", 0.2133, 0.6876, 0.9042], ["Mg", 0.0832, 0.1285, 0.6793], ["Mg", 0.0588, 0.7522, 0.2728], ["O", 0.9521, 0.1428, 0.328], ["O", 0.7962, 0.8482, 0.9938], ["O", 0.8704, 0.3516, 0.9722], ["O", 0.3796, 0.7144, 0.0671], ["O", 0.6926, 0.2938, 0.79], ["Mg", 0.0283, 0.9961, 0.3602], ["O", 0.9431, 0.0232, 0.0149], ["Mg", 0.7311, 0.2616, 0.534], ["Mg", 0.7597, 0.6125, 0.213], ["Al", 0.9381, 0.1834, 0.9976], ["Al", 0.2002, 0.7448, 0.0489], ["O", 0.2465, 0.4597, 0.3725], ["N", 0.4768, 0.1259, 0.043], ["Mg", 0.3891, 0.7329, 0.8935], ["O", 0.103, 0.0194, 0.1744], ["N", 0.4052, 0.9177, 0.8444], ["Al", 0.4334, 0.9756, 0.3904], ["O", 0.0567, 0.8153, 0.9997], ["Al", 0.4991, 0.0102, 0.9381], ["Al", 0.0912, 0.9686, 0.0251], ["Al", 0.266, 0.9691, 0.7833], ["Al", 0.4053, 0.4594, 0.9494], ["N", 0.47, 0.2625, 0.267], ["O", 0.8263, 0.4444, 0.2149], ["O", 0.0814, 0.4296, 0.1857], ["O", 0.6171, 0.4659, 0.2963], ["O", 0.7485, 0.5395, 0.8854], ["Al", 0.6818, 0.6526, 0.7924], ["O", 0.9253, 0.8695, 0.2871], ["Mg", 0.5892, 0.0401, 0.1572], ["O", 0.0366, 0.599, 0.3543], ["Mg", 0.9689, 0.3743, 0.5855]]}, "structure_after_r2scan": {"lattice_angstrom": [[12.075, -0.089, -0.181], [-0.089, 11.801, -0.185], [-0.181, -0.185, 10.595]], "sites_fractional": [["Al", 0.2896, 0.6059, 0.4395], ["Al", 0.7329, 0.4038, 0.3417], ["Al", 0.0799, 0.6276, 0.6236], ["O", 0.7169, 0.0944, 0.6069], ["O", 0.5311, 0.861, 0.4144], ["Al", 0.0267, 0.5464, 0.1364], ["Al", 0.0922, 0.4478, 0.3493], ["Al", 0.2239, 0.9455, 0.2375], ["N", 0.3686, 0.0039, 0.2536], ["O", 0.9667, 0.5464, 0.5556], ["O", 0.8925, 0.5926, 0.064], ["Al", 0.3818, 0.1513, 0.1711], ["Mg", 0.7803, 0.9198, 0.8692], ["O", 0.4904, 0.1643, 0.6946], ["O", 0.9047, 0.1668, 0.8293], ["O", 0.0052, 0.7231, 0.7142], ["O", 0.7931, 0.6704, 0.3185], ["Mg", 0.5809, 0.4949, 0.4876], ["Mg", 0.5658, 0.2213, 0.9472], ["O", 0.4539, 0.7474, 0.6425], ["Al", 0.4614, 0.7424, 0.477], ["O", 0.5579, 0.0755, 0.4166], ["O", 0.1528, 0.5202, 0.7043], ["O", 0.0489, 0.5064, 0.9647], ["O", 0.1534, 0.8874, 0.3686], ["Al", 0.8636, 0.3003, 0.7779], ["Mg", 0.0606, 0.8624, 0.7913], ["O", 0.7809, 0.6887, 0.6552], ["O", 0.5718, 0.9478, 0.6421], ["Mg", 0.4128, 0.8445, 0.1634], ["O", 0.2027, 0.864, 0.7013], ["O", 0.5597, 0.8982, 0.0795], ["O", 0.0282, 0.0682, 0.5709], ["Al", 0.5669, 0.2313, 0.3953], ["Mg", 0.1784, 0.3338, 0.0535], ["O", 0.5661, 0.329, 0.5369], ["Mg", 0.4448, 0.5852, 0.688], ["O", 0.1619, 0.1678, 0.391], ["O", 0.2496, 0.8529, 0.106], ["Al", 0.8992, 0.4982, 0.9212], ["Al", 0.3562, 0.1181, 0.6171], ["O", 0.894, 0.2582, 0.6124], ["Mg", 0.83, 0.53, 0.6546], ["Al", 0.7768, 0.3327, 0.0939], ["O", 0.1182, 0.274, 0.6385], ["O", 0.4386, 0.5842, 0.486], ["O", 0.3802, 0.4286, 0.7024], ["Al", 0.4921, 0.5956, 0.0465], ["Al", 0.8881, 0.7862, 0.6351], ["Al", 0.6473, 0.7831, 0.015], ["O", 0.2577, 0.2297, 0.1701], ["Al", 0.4655, 0.3111, 0.6544], ["Mg", 0.2386, 0.382, 0.618], ["Al", 0.6493, 0.4387, 0.8002], ["N", 0.6316, 0.6393, 0.0574], ["Al", 0.8118, 0.1596, 0.2886], ["O", 0.0579, 0.2186, 0.0399], ["O", 0.7664, 0.8915, 0.4761], ["Al", 0.8857, 0.5922, 0.4209], ["O", 0.2567, 0.4185, 0.9183], ["O", 0.7344, 0.0348, 0.249], ["N", 0.6359, 0.797, 0.8384], ["O", 0.3524, 0.99, 0.5304], ["Mg", 0.1012, 0.1796, 0.2167], ["O", 0.4512, 0.4492, 0.0635], ["Al", 0.6086, 0.0796, 0.713], ["O", 0.8349, 0.2021, 0.1257], ["Al", 0.648, 0.9685, 0.4993], ["Al", 0.0469, 0.2054, 0.4881], ["O", 0.2741, 0.1014, 0.7426], ["Al", 0.1659, 0.5291, 0.8726], ["Al", 0.5257, 0.3717, 0.1823], ["O", 0.3345, 0.746, 0.3945], ["O", 0.5269, 0.3587, 0.8384], ["O", 0.7693, 0.4929, 0.4754], ["Mg", 0.9261, 0.7592, 0.0876], ["O", 0.349, 0.2537, 0.5499], ["O", 0.634, 0.3206, 0.0797], ["O", 0.1359, 0.006, 0.8777], ["O", 0.6307, 0.0567, 0.8743], ["Al", 0.8343, 0.808, 0.3688], ["O", 0.1681, 0.6741, 0.5035], ["O", 0.6037, 0.5446, 0.6884], ["O", 0.0862, 0.6861, 0.161], ["O", 0.8888, 0.9138, 0.7298], ["O", 0.4347, 0.5881, 0.8756], ["Mg", 0.2395, 0.8507, 0.5248], ["Al", 0.5157, 0.8494, 0.7461], ["O", 0.9365, 0.7514, 0.4765], ["N", 0.7178, 0.2547, 0.3707], ["Mg", 0.8836, 0.0756, 0.6544], ["Mg", 0.8392, 0.9622, 0.1472], ["Mg", 0.2961, 0.268, 0.3638], ["O", 0.9272, 0.438, 0.7649], ["O", 0.0252, 0.3472, 0.4304], ["O", 0.2071, 0.6703, 0.9181], ["Mg", 0.1149, 0.1325, 0.7315], ["Mg", 0.0686, 0.7396, 0.3459], ["O", 0.9477, 0.1354, 0.3442], ["O", 0.7868, 0.8381, 0.0337], ["O", 0.8482, 0.3572, 0.9565], ["O", 0.4016, 0.6979, 0.092], ["O", 0.7208, 0.3237, 0.7395], ["Mg", 0.0375, 0.0022, 0.3839], ["O", 0.9227, 0.0223, 0.0098], ["Mg", 0.7384, 0.2598, 0.5632], ["Mg", 0.7508, 0.5861, 0.1634], ["Al", 0.9265, 0.1732, 0.9959], ["Al", 0.1563, 0.7524, 0.043], ["O", 0.2314, 0.4651, 0.4227], ["N", 0.4771, 0.1173, 0.0487], ["Mg", 0.3571, 0.7366, 0.9186], ["O", 0.1098, 0.0171, 0.1727], ["N", 0.4075, 0.9042, 0.8558], ["Al", 0.4379, 0.9821, 0.4028], ["O", 0.0427, 0.8331, 0.9834], ["Al", 0.5057, 0.9915, 0.9578], ["Al", 0.0639, 0.9845, 0.0171], ["Al", 0.27, 0.9643, 0.8029], ["Al", 0.3999, 0.4395, 0.8889], ["N", 0.4596, 0.2601, 0.2783], ["O", 0.809, 0.4348, 0.2114], ["O", 0.1104, 0.4308, 0.1869], ["O", 0.5987, 0.4576, 0.3029], ["O", 0.7592, 0.5434, 0.844], ["Al", 0.686, 0.6642, 0.7734], ["O", 0.9251, 0.8611, 0.2574], ["Mg", 0.5826, 0.042, 0.1932], ["O", 0.9994, 0.565, 0.3179], ["Mg", 0.0056, 0.3908, 0.6125]]}, "run_times": ["r²SCAN and HSE06 on the channel's crystal in our DFT code (4 atoms): 11 s on 16 vCPUs (Intel Xeon).", "melt, quench and vibrations of the glass with PET-MAD, 6 runs (130 atoms): 2,244 to 2,586 s each on 4 vCPUs (AMD EPYC).", "r²SCAN relaxation of the glass in our DFT code, 6 runs (130 atoms): 217 to 1,119 s each on 16 vCPUs (Intel Xeon).", "levels of the glass in our DFT code, once with HSE06 and twice with dielectric-dependent PBE0, 6 runs (130 atoms): 269 to 366 s each on 16 vCPUs (Intel Xeon).", "melt and quench of the insulator on the channel with PET-MAD, 10 runs (311 atoms): 1,454 to 2,115 s each on 16 vCPUs (AMD EPYC).", "r²SCAN relaxation of the stack in our DFT code, 10 runs (401 atoms): 315 to 1,125 s each on 16 vCPUs (Intel Xeon)."]}